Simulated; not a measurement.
{"step": "CH3NC(CH3)NCH2* + O* → CH3NC(CH3)NCH* + OH*", "face": "Cu(111)", "about": "Part of a network of reactions for the thermal atomic layer deposition of Cu on itself. The slab was cut from the crystal at rev-vdW-DF2's lattice (a = 3.608 Å), and is 6.2 Å thick, with its lowest 50% of atoms held. In rev-vdW-DF2's tests of this slab with Cl, CO and an adatom, a finer k-mesh than the energies' moved an energy of adsorption by up to 0.02 eV (1.4%), a wider cell (where the site was the same) by 0.03 eV (2.2%), and more held layers by 0.04 eV (3.0%), where the percentages are of those energies' mean size.", "method": "Plane-wave PAW DFT in our DFT code. rev-vdW-DF2 made the structures and vibrations, from starts that learned potentials proposed, and r²SCAN+rVV10, optB88-vdW and RPBE are single points on those structures. optB88-vdW is close kin to rev-vdW-DF2, so their agreement shows little, and RPBE has no dispersion, so it binds large fragments too weakly. A star marks what is adsorbed. Each fragment is alone in its cell on a clean face, where a film that grows is crowded and rough. Energies are electronic, with no zero-point energy unless they say so. The slab is Cu64, with its lowest 32 atoms held, in a cell of 0.90 nm² by 25 Å, with a dipole correction. Its k-mesh is 2×2 shifted for structures and 4×4 shifted for energies, which are extrapolated from a Gaussian smearing of 0.2 eV. Each energy had a search for lower electronic states. rev-vdW-DF2's also tested for a magnet, and the other methods have spin only where it found one. Wavenumbers are with the slab held still, so by the reduced mass the stretch of a bond to one of its atoms is too low, by up to about half where that atom is much the lighter. Reactants and products are each at their lowest found, and apart, from runs that aren't among those timed here. Atoms count as bonded within 1.22 times the sum of their covalent radii plus 0.1 Å, and hollows of different stacking aren't told apart.", "search": "The learned potential PET-MAD began 18 scans and 40 guesses with the bonds half made, and refined the lowest, which it also tried at 24 other places. Another learned potential climbed from 32 copies of the lowest tops. DFT tried 4 of the lowest paths, and a lower one may exist. Moves between sites and conformers are taken to be faster than the step. One calculator jumped between all these structures, which is the likely cause of any warning on its trajectory's energy.", "known_errors": ["Against 15 barriers of small molecules on Ru, Rh, Ir and NiAl, derived from measurements (three are those of functionals that match molecular beams, one of them RPBE), the mean absolute error was 0.41 eV (46% of the mean size) in rev-vdW-DF2, 0.50 (55%) in r²SCAN+rVV10, 0.35 (39%) in optB88-vdW and 0.16 (18%) in RPBE. On average rev-vdW-DF2 put the 7 from the gas 0.56 eV (77%) too low, the 5 splittings on the surface 0.29 eV (31%) too low and the 3 recombinations 0.28 eV (22%) too high. In rev-vdW-DF2, 29 differences between them of over 0.2 eV (0.87 on average) were 58% off, and 86% had the right sign. So rev-vdW-DF2 missed our pass mark (0.2 eV and 25%, with differences under 50% off and 85% right in sign). RPBE met it. Trends between faces are barely tested. No measured case had a halogen, a precursor or a large ligand, or was on Mo or a silicide.", "A random 162 steps were searched again on PET-MAD alone, about three times as hard and from another seed. In rev-vdW-DF2 its top was over 0.1 eV lower (about 14% of a typical barrier) in 24, and that much higher in 11. Only 10 of the lower ones were converged saddles that lead to the products, and those were at most 0.5 eV lower.", "As a test of the program alone, VASP made r²SCAN+rVV10 single points on the same structures for 1099 steps of smaller fragments without spin. Its barriers differed from our DFT code's by a mean 0.004 eV (0.6% of their mean size), and by at most 0.03."], "outcome": "The top is a saddle that was converged on DFT's forces, with a negative curvature along its mode. DFT relaxations from its two sides gave the structures before and after it. Those could stop at 0.05 eV/Å, so either may be a shelf and no true minimum.", "top_above_the_reactants_eV": {"rev-vdW-DF2": 0.8, "r²SCAN+rVV10": 0.94, "optB88-vdW": 0.82, "RPBE": 0.75, "range": "0.19 eV, 23% of their mean size (0.14 eV without RPBE)"}, "reaction_energy_eV": {"rev-vdW-DF2": -0.02, "r²SCAN+rVV10": -0.06, "optB88-vdW": 0.02, "RPBE": 0.01, "range": "0.08 eV, of values near zero (0.08 eV without RPBE)", "signs": "too near zero to tell"}, "rates": {"about": "By transition-state theory, at kT/h over the highest in free energy of the top and the two sides, with no tunnelling, diffusion or count of equivalent paths. Where two fragments meet, a constant is per site, and is to be multiplied by both coverages. The adsorbate's atoms vibrate harmonically on a rigid slab, with imaginary modes and those under 50 cm⁻¹ raised to that, which understates the entropy of what is loosely bound.", "°C": [200, 300, 400], "forward": {"rev-vdW-DF2_zero_point_change_to_the_top_eV": -0.14, "rev-vdW-DF2_prefactor_over_the_top_at_300_°C_per_s": "1.4e+13", "log10_rate_constant_per_s": {"rev-vdW-DF2": [6.1, 7.4, 8.3], "r²SCAN+rVV10": [4.6, 6.1, 7.2], "optB88-vdW": [5.9, 7.2, 8.1], "RPBE": [6.6, 7.8, 8.7], "range": [2.0, 1.7, 1.5], "range_without_RPBE": [1.5, 1.3, 1.1]}}, "backward": {"rev-vdW-DF2_zero_point_change_to_the_top_eV": -0.11, "rev-vdW-DF2_prefactor_over_the_top_at_300_°C_per_s": "3.9e+12", "log10_rate_constant_per_s": {"rev-vdW-DF2": [5.1, 6.4, 7.3], "r²SCAN+rVV10": [3.0, 4.7, 5.9], "optB88-vdW": [5.2, 6.5, 7.4], "RPBE": [5.9, 7.0, 7.9], "range": [2.9, 2.3, 2.0], "range_without_RPBE": [2.2, 1.8, 1.5]}}}, "in_rev-vdW-DF2": {"apart": {"CH3NC(CH3)NCH2*": "C to 1 Cu; N to 2 Cu; N to 1 Cu", "O*": "O to 3 Cu", "CH3NC(CH3)NCH*": "C to 2 Cu; N to 2 Cu; N to 1 Cu", "OH*": "O to 3 Cu"}, "along_the_path": {"before": {"eV_against_the_top_on_the_structures_mesh": -0.69, "parting_C1–H2_Å": 1.1, "forming_H2–O15_Å": 2.7, "bonded": "C to 1 Cu; N to 2 Cu; N to 1 Cu; O to 3 Cu"}, "top": {"eV_against_the_top_on_the_structures_mesh": 0.0, "parting_C1–H2_Å": 1.34, "forming_H2–O15_Å": 1.29, "bonded": "C to 1 Cu; N to 1 Cu (×2); O to 2 Cu"}, "after": {"eV_against_the_top_on_the_structures_mesh": -0.6, "parting_C1–H2_Å": 2.57, "forming_H2–O15_Å": 0.98, "bonded": "C to 2 Cu; N to 2 Cu; N to 1 Cu; O to 2 Cu"}}, "at_the_top": {"bonds_to_the_slab_Å": {"C1–Cu(s)": [2.08], "N4–Cu(s)": [1.99], "N10–Cu(s)": [2.02], "O15–Cu(s)": [1.91, 1.92]}, "own_bonds_Å": {"C1–H2": 1.34, "C1–N4": 1.35, "N4–C5": 1.39, "C5–C6": 1.5, "C5–N10": 1.3, "N10–C11": 1.46}, "bader_charge_e": -1.15, "bader_charges_e": {"C1": 0.21, "N4": -1.14, "C5": 0.99, "C6": 0.02, "N10": -1.11, "C11": 0.32, "O15": -1.0}, "work_function_eV": {"clean": 5.02, "with_it": 3.74}, "d_band_centre_of_the_bonded_atoms_when_clean_eV": -2.44, "largest_move_of_a_slab_atom_Å": 0.16, "wavenumbers_cm-1": "1309i 50 64 80 97 112 144 186 219 236 312 346 361 378 431 515 547 578 654 786 806 965 999 1048 1068 1109 1122 1206 1238 1292 1348 1371 1386 1416 1423 1430 1443 1538 2911 2922 2952 2970 2995 3002 3059", "structure_Å": "C1 0.00 0.00 1.98; H2 1.28 -0.32 1.76; H3 -0.20 0.74 2.78; N4 -0.89 -1.01 1.85; C5 -1.98 -1.19 2.69; C6 -1.85 -0.86 4.15; H7 -2.61 -0.11 4.44; H8 -0.86 -0.46 4.38; H9 -2.03 -1.75 4.76; N10 -3.07 -1.68 2.16; C11 -4.22 -1.94 3.03; H12 -3.93 -2.49 3.94; H13 -4.95 -2.54 2.47; H14 -4.71 -1.00 3.32; O15 2.44 -0.75 1.40; Cu(s) 0.49 0.55 0.03; Cu(s) -0.76 -1.84 0.04; Cu(s) -3.31 -1.79 0.16; Cu(s) 3.12 0.46 0.09; Cu(s) 1.84 -1.91 0.01"}}, "run_times": ["a search for a fragment's poses with the learned potential PET-MAD (78 atoms): 1,770 s on 16 vCPUs (Intel Xeon).", "a search for a step's saddles with the learned potential PET-MAD (79 atoms): 899 s on 16 vCPUs (AMD EPYC).", "rev-vdW-DF2 search for a saddle and its ends in our DFT code, with the learned potential PET-MAD choosing the steps, 2 runs (79 atoms): 1,149 to 1,289 s each on 16 vCPUs (AMD EPYC, Intel Xeon).", "rev-vdW-DF2 relaxation of a slab in our DFT code (64 atoms): 33 s on 16 vCPUs (AMD EPYC).", "rev-vdW-DF2 single point on a slab in our DFT code, with a search for lower electronic states, 3 runs (64 to 79 atoms): 22 to 1,058 s each on 16 vCPUs (AMD EPYC, Intel Xeon).", "r²SCAN+rVV10 single point on a slab in our DFT code, with a search for lower electronic states, 2 runs (64 to 79 atoms): 210 to 227 s each on 16 vCPUs (AMD EPYC).", "optB88-vdW single point on a slab in our DFT code, with a search for lower electronic states, 2 runs (64 to 79 atoms): 73 to 106 s each on 16 vCPUs (AMD EPYC, Intel Xeon).", "RPBE single point on a slab in our DFT code, with a search for lower electronic states, 2 runs (64 to 79 atoms): 50 to 55 s each on 16 vCPUs (AMD EPYC).", "searches for saddles and their ends with a learned potential, and not DFT (79 atoms): 24 s on one shared H100.", "rev-vdW-DF2 force constants of an adsorbate by finite differences in our DFT code, 3 runs (79 atoms): 393 to 685 s each on 16 vCPUs (AMD EPYC)."]}